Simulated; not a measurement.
{"material": "amorphous Co₅₆Al₁₉Ga₁₄Zr₁₁", "nominal_atomic_percent": {"Al": 19.0, "Co": 56.0, "Ga": 14.0, "Zr": 11.0}, "how_its_cells_were_made": "The learned potential PET-OMat-S 1.0 cooled 4 melts of about 100 atoms (starting temperature 1800 to 2200 K) at 20 to 24 K/ps, with its pressure corrected to DFT's, to 45% of their starting temperature, and then to 300 K in a few ps. VASP, in r²SCAN at one k-point, with collinear spin from a ferromagnetic start, then relaxed each glass's atoms and volume at 0 K. So fast a quench leaves more disorder than a real glass has, and the composition may really crystallise or unmix.", "cell": "Number 2 of 4. One cell's values scatter about the glass's.", "atoms_in_the_cell": {"Al": 19, "Co": 57, "Ga": 14, "Zr": 11}, "structure": {"method": "A learned potential's quench, relaxed in r²SCAN by VASP.", "cubic_cell_side_angstrom": 10.991, "positions_angstrom": {"Al": [[8.19, 8.86, 10.27], [3.75, 10.86, 8.47], [6.82, 10.71, 1.11], [7.21, 9.33, 3.42], [5.99, 7.34, 9.75], [10.43, 7.42, 5.14], [7.6, 5.97, 0.39], [7.89, 4.03, 8.05], [9.23, 5.73, 6.68], [0.27, 8.59, 2.75], [5.65, 4.89, 7.0], [1.43, 3.44, 7.26], [4.99, 1.1, 10.46], [4.51, 9.72, 1.15], [4.93, 0.3, 5.93], [9.03, 2.03, 9.6], [3.46, 8.43, 9.11], [2.98, 0.32, 2.43], [0.55, 0.18, 1.47]], "Co": [[0.18, 0.69, 10.16], [7.86, 0.71, 2.98], [8.26, 8.65, 5.56], [4.81, 5.72, 4.8], [8.16, 1.11, 7.54], [0.06, 9.29, 7.0], [9.6, 9.89, 3.99], [6.71, 4.19, 4.74], [1.74, 6.71, 10.07], [10.61, 3.69, 3.38], [8.51, 6.41, 9.06], [8.2, 3.1, 3.1], [5.25, 10.59, 3.39], [9.51, 10.44, 8.73], [1.03, 10.89, 3.84], [10.92, 6.02, 3.02], [1.43, 2.16, 3.09], [3.58, 1.57, 4.32], [10.14, 3.66, 7.7], [9.0, 9.43, 1.74], [9.09, 0.48, 0.51], [2.16, 4.3, 9.39], [1.2, 9.03, 5.11], [8.94, 5.28, 4.22], [1.35, 10.08, 8.83], [5.32, 5.7, 0.68], [6.59, 8.16, 1.12], [6.32, 4.93, 9.53], [6.44, 2.43, 6.57], [6.6, 2.59, 9.32], [10.43, 9.61, 10.96], [6.83, 5.33, 2.68], [5.91, 0.74, 8.1], [2.06, 1.55, 8.9], [5.53, 9.7, 10.04], [9.21, 4.77, 1.79], [9.05, 4.33, 10.39], [2.66, 8.93, 2.45], [10.82, 1.32, 7.87], [7.38, 10.98, 5.42], [1.83, 6.83, 1.75], [3.22, 5.03, 6.7], [0.29, 2.27, 5.42], [0.52, 4.67, 0.65], [2.8, 10.89, 10.85], [4.67, 3.62, 10.73], [7.45, 0.25, 9.81], [0.23, 4.88, 5.41], [9.06, 8.11, 7.54], [4.62, 3.25, 5.46], [4.98, 1.49, 1.8], [1.7, 4.5, 2.58], [6.93, 6.89, 7.34], [3.86, 7.55, 0.34], [10.17, 2.55, 1.05], [5.71, 8.72, 5.27], [2.85, 9.15, 6.86]], "Ga": [[1.66, 8.82, 0.22], [0.28, 3.02, 9.81], [10.07, 1.31, 3.35], [3.98, 5.68, 9.07], [7.01, 6.67, 4.9], [6.12, 1.87, 4.03], [8.6, 7.21, 2.74], [10.83, 5.47, 9.18], [9.86, 0.11, 6.01], [10.8, 8.16, 9.14], [4.39, 7.28, 6.68], [2.97, 5.16, 0.57], [3.47, 9.55, 4.58], [2.32, 3.69, 4.83]], "Zr": [[1.57, 6.82, 7.4], [6.58, 9.4, 7.66], [2.28, 6.66, 4.4], [4.13, 2.8, 8.14], [7.11, 2.87, 0.83], [4.92, 7.41, 2.85], [1.93, 0.6, 6.29], [10.29, 6.98, 0.54], [8.89, 2.84, 5.56], [4.43, 4.0, 2.78], [2.4, 2.39, 0.49]]}}, "density": {"method": "The volume that VASP's r²SCAN gave after the learned potential's quench.", "known_error": "Against 31 measured amorphous metals it was 3% high on average, and its root-mean-square error in a change was 9%.", "g_per_cm3": 7.32}}